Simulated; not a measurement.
{"formula": "Li2CdGeS4", "space_group": "Pmn2_1", "property": "relaxed structure and ground state", "method": {"name": "vdW-DF2", "program": "VASP 6.6.1", "in_general": "The crystal is relaxed with density functional theory in VASP, a plane-wave PAW code, using vdW-DF2, a nonlocal van der Waals functional, with spin. DFT starts from a learned potential's guess (PET-MAD or PET-OMat) where that lies near the starting structure, and from the starting structure too where the guess goes far. A few collinear magnetic orders are tried wherever a moment survives, and the relaxation keeps the starting symmetry unless such an order lowers it. All this is at 0 K, for perfectly ordered crystals, without zero-point energy, spin–orbit coupling or a Hubbard U. VASP gives the energies, forces and stresses, and our own optimiser moves the atoms and the cell, with the stress corrected for the finite cutoff."}, "structure": {"cell": {"a": 8.01, "b": 6.934, "c": 6.563}, "sites": [["Li", "4b", 0.2472, 0.1729, 0], ["Cd", "2a", 0, 0.3466, 0.499], ["Ge", "2a", 0, 0.6758, 1.0008], ["S", "2a", 0, 0.3588, 0.9011], ["S", "2a", 0, 0.6974, 0.35], ["S", "4b", 0.2282, 0.837, 0.8748]], "relaxed_in": "vdW-DF2", "starting_structure": "a measured one from the Crystallography Open Database", "before_relaxation": {"space_group": "Pmn2_1", "cell": {"a": 7.737, "b": 6.85, "c": 6.369}, "sites": [["Li", "4b", 0.2454, 0.1689, 0], ["Cd", "2a", 0, 0.3525, 0.4947], ["Ge", "2a", 0, 0.6739, 0.9981], ["S", "2a", 0, 0.3659, 0.8947], ["S", "2a", 0, 0.6928, 0.3441], ["S", "4b", 0.2293, 0.8313, 0.8768]]}}, "values": {"volume_Å3_per_atom": 22.78, "density_g_per_cm3": 2.98, "formation_energy_eV_per_atom": -0.986, "band_gap_eV": 1.84, "least_direct_gap_eV": 1.84, "magnetic_order": "none"}, "measured": ["Measured at an unlisted temperature: a = 7.737 Å, b = 6.850 Å and c = 6.369 Å (Lekse et al., Inorganic Chemistry, 2009; COD 4302973). The relaxed volume is 8.0% larger. In the measured cell, the relaxed fractional coordinates put every atom within 0.06 Å of its measured place."], "notes_on_the_results": {"notes": ["Relaxed Li₂CdGeS₄: space group Pmn2_1, 16 atoms in the primitive cell, 22.78 Å³ per atom, 2.98 g/cm³", "Neighbours: Li has 4 S (1 at 2.42, 1 at 2.45 and 2 at 2.47 Å) [LiS₄ tetrahedron, angles 105 to 112°]. Cd has 4 S (1 at 2.62, 1 at 2.64 and 2 at 2.65 Å) [CdS₄ tetrahedron]. Ge has 4 S (1 at 2.29 and 3 at 2.30 Å) [GeS₄ tetrahedron]. S1 has 1 Ge at 2.29 Å, 2 Li at 2.45 Å and 1 Cd at 2.64 Å. S2 has 1 Ge at 2.30 Å, 2 Li at 2.42 Å and 1 Cd at 2.62 Å. S3 has 1 Ge at 2.30 Å, 2 Li at 2.47 Å and 1 Cd at 2.65 Å. The shortest Li–Cd distance is 3.90 Å, Li–Li 3.96 Å, Li–Ge 3.97 Å and Cd–Ge 3.99 Å.", "Formation energy: −0.986 eV per atom, from bcc Li (space group Im-3m), hcp Cd (space group P6_3/mmc), Ge (space group Fd-3m) and orthorhombic S₈ (space group Fddd).", "Magnetism: no moments survive from a start with parallel spins.", "Band gap (vdW-DF2): 1.84 eV, direct, at Γ."]}, "run_times": {"this_calculation": ["VASP, vdW-DF2 single point, 2 runs (16 atoms): 39 s (3×3×3 k-mesh, spin-polarised, light settings) and 58 s (72 k-points) on 32 vCPUs.", "The learned potential PET-OMat, finite-difference Hessian to precondition DFT's relaxation (16 atoms): 11 s on 4 vCPUs (AMD EPYC).", "VASP, vdW-DF2 relaxation (16 atoms, 3×3×3 k-mesh, 4 steps): 2.0 min on 32 vCPUs (AMD EPYC).", "VASP, vdW-DF2 single point with band energies (16 atoms, 36 k-points, bands at 70 k-points): 99 s on 32 vCPUs (Intel Xeon).", "Together these used 2.8 vCPU-hours."]}}